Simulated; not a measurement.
{"formula": "NbNiAu", "space_group": "C2/m", "property": "optical response and colour of a metal", "method": {"name": "r²SCAN", "program": "dft", "known_error": "In our tests on 21 metals, its reflectance near 633 nm missed the measured one by 4 percentage points in the median, but by 19 to 28 in copper, TiN and AuAl₂, and in an earlier test by 38 in VN."}, "notes": ["The spectrum is that of independent particles, without local fields or spin–orbit coupling. The free electrons' damping isn't calculated, but taken as 0.1 eV. The transitions between bands are smeared by 0.1 eV, and their lifetimes, which would smooth peaks and dips, are left out.", "A reflectance is a flat surface's at normal incidence, and the colour is that of its mirror reflection in daylight. They and ε are means over polarisations. The film is free-standing and has that mean ε, and the sunlight is AM1.5G. The sphere is far smaller than the wavelength, and a value for a range is a mean over photon energy.", "r²SCAN puts the filled d bands of Au too high, so any transitions from them begin too low, in a true metal by some tenths of an eV.", "The lowest plasmon is taken as the first energy at which ε₁ rises through zero with an ε₂ under 2, or under 5 if that zero is sharp. The strongest peak of energy loss can lie far higher. Over 8 eV ε₁ often grazes zero, so the plasmon can be many eV wide, and another zero could have counted. Its energy hasn't been tested against measurement."], "structure": {"cell": {"a": 9.139, "b": 2.857, "c": 7.629, "beta": 114.87}, "sites": [["Nb", "4i", 0.0049, 0, 0.2799], ["Ni", "4i", 0.3292, 0, 0.4229], ["Au", "4i", 0.3316, 0, 0.905]], "relaxed_in": "r²SCAN", "starting_structure": "a calculated one from the Alexandria database"}, "values": {"unscreened_plasma_energy_of_free_electrons_eV": 4.7, "least_unscreened_plasma_energy_over_polarisations_eV": 3.3, "polarisation_of_plasmon_and_onset": "in the direction in which the crystal conducts best", "lowest_plasmon_eV": 12.38, "interband_onset_eV": null, "reflectance_percent": {"450 nm": 55, "550 nm": 55, "633 nm": 56, "650 nm": 56}, "permittivity_at_633_nm": {"ε1": 4.0, "ε2": 26}, "interband_ε2": {"0.5 eV": 36, "0.75 eV": 33, "1 eV": 32, "1.25 eV": 32, "1.5 eV": 29, "2 eV": 25, "3 eV": 22, "5 eV": 9.7}, "colour_CIELAB": {"L*": 79, "a*": 0, "b*": 0, "C*": 0}, "sunlight_absorbed_by_an_opaque_piece_percent": 41, "daylight_through_a_10_nm_film_percent": 17, "width_of_hyperbolic_range_eV": 0.0, "absorption_of_a_small_sphere_in_water_um2_per_um3": {"400 to 700 nm": 11, "700 to 1350 nm": 4.1}, "mean_interband_ε2_from_800_to_2500_nm": 32}, "ground_state": {"method": "r²SCAN", "program": "dft", "energy_above_hull_meV_per_atom": 45, "magnetic_order": "none"}, "notes_on_the_results": {"notes": ["The free electrons' plasma energy is 4.70 eV (6.3 along b, 4.0 at 11° from c and 3.3 at 14° from a). The plasmon is given for light polarised in the direction in which the crystal conducts best. With the transitions between bands, the lowest plasmon lies at 12.38 eV, where that polarisation's ε₁ rises through zero and ε₂, with the free electrons' part, is 1.6.", "For light polarised in the direction in which the crystal conducts best, the ε₂ of the transitions between bands is already over 1 at 0.3 eV, the lowest energy that is looked at, so no onset is given. A clear window, in which it stays under 1 just above the plasmon, is looked for only where the plasmon lies under 5 eV.", "At 633 nm, by axis, ε is −1.9 + 25i along b, 4.5 + 22i at 22° from c and 9.3 + 30i at 47° from a. Depending on the polarisation, the reflectance runs from 51 to 59%, a contrast of 7 points by the unrounded values.", "The absorption of a small sphere of it in water has no strong, clear peak between 0.5 and 5 eV, but rises to 55 μm² per μm³ by 5 eV. The sphere's plasmon needs ε₁ near −3.5 and a small ε₂.", "From 0.53 eV to 2.97 eV, ε₁ is negative for one polarisation and positive for another, and that is the widest of several such stretches. But to count as hyperbolic it has to be larger in size than ε₂ in both, and no such range is 0.05 eV wide. Within that stretch it comes nearest at 0.75 eV, where ε is −44 + 51i along b and 20 + 23i nearly perpendicular to the bc plane."]}, "run_times": {"this_property": ["r²SCAN single point with independent-particle optics (6 atoms, 675 k-points, 101 bands, k·p interpolation between the k-points): 3.2 min on 4 vCPUs (Intel Xeon)."]}}